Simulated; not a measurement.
{"formula": "Tl6PuBr8", "space_group": "P-31m", "property": "relaxed structure and formation energy", "method": {"name": "r²SCAN+U (U = 1 eV on Pu)", "program": "dft", "known_error": "On 18 oxides and halides of Np and Pu in our tests, each left out of the fit of its elements' energies, it missed measured formation enthalpies by 0.04 eV per atom on average, but, partly against estimated enthalpies, it put some halides 0.05 to 0.27 too low."}, "notes": ["A learned potential took the relaxation's first steps, and DFT finished it. No distortion of lower symmetry was looked for, except any that an order of spins or orbitals brings, so the crystal may be unstable against one.", "The values with spin–orbit coupling rest on a further run, with no atom moved and the spins started along c. All the others leave it out.", "The hull is built from a list of measured and predicted phases of these elements, in the same method. Most of those were relaxed by a learned potential and then loosely by DFT, which in a few left the potential's cell as it was.", "The energies of the metals with a U, and of O₂, F₂ and Cl₂, each have a shift that is fitted to measured formation enthalpies.", "The density takes Pu's mass number as 244.", "A label such as Br1 counts that element's sites, in the structure's order.", "The formation energy is relative to hcp Tl, Pu's fitted energy and solid Br₂.", "Our list of phases has no other structure of this formula, so none was compared.", "The moments on plutonium are the spins alone, without the orbital moment, which opposes the spin and is usually as large or larger. The real moments on plutonium, and their order, may be quite different, or they may vanish. With five 5f electrons plutonium's real moment is about 1 μB at most, and with six it is zero, so a larger spin here doesn't mean a larger real moment.", "Plutonium has no stable isotope, so this crystal is radioactive.", "The formation energy isn't corrected for spin–orbit coupling.", "In our tests on NpO₂ and PuO₂, the gap in r²SCAN+U was 0.9 to 1.4 eV too narrow (against the measured gaps in McCleskey et al., J. Appl. Phys. 113, 013515, 2013).", "With spin–orbit coupling a gap in r²SCAN+U is usually too narrow, so it needn't be nearer the real one than the gap without.", "r²SCAN+U can choose the wrong magnetic order, or give one to a crystal that really has none."], "caution": "Some of these results are doubtful; see the notes after them.", "structure": {"cell": {"a": 9.889, "c": 6.389}, "sites": [["Tl", "6k", 0.3839, 0, 0.2335], ["Pu", "1a", 0, 0, 0], ["Br", "2c", "1/3", "2/3", 0], ["Br", "6k", 0.257, 0, 0.7516]], "relaxed_in": "r²SCAN+U (U = 1 eV on Pu)", "before_relaxation": {"source": "a calculated one from the Alexandria database", "space_group": "P-31m", "cell": {"a": 9.937, "c": 6.479}, "sites": [["Tl", "6k", 0.3831, 0, 0.2323], ["Pu", "1a", 0, 0, 0], ["Br", "2c", "1/3", "2/3", 0], ["Br", "6k", 0.2526, 0, 0.7547]]}}, "values": {"formation_energy_eV_per_atom": -1.135, "energy_above_hull_meV_per_atom": 71, "band_gap_eV": 0.33, "gap_is_direct": false, "least_direct_gap_eV": 0.35, "density_g_per_cm3": 6.47, "volume_Å3_per_atom": 36.07, "magnetic_order": "ferromagnetic", "kind_of_order_is_decided_in_this_method": false, "net_moment_μB_per_formula_unit": 6.0, "band_gap_with_spin_orbit_eV": 0.0, "dimensions_of_bonding": 3, "is_polar": false, "nearest_neighbours_Å": {"Pu–Br": 3.0, "Tl–Br": 3.32}, "neighbours": {"Tl": "7 Br at 3.32 to 3.55 Å and 1 Tl at 3.76 Å", "Pu": "6 Br at 3.00 Å [PuBr₆ octahedron, angles 85 to 95°]", "Br1": "6 Tl at 3.42 Å", "Br2": "1 Pu at 3.00 Å and 5 Tl at 3.32 to 3.55 Å"}, "lowest_mixture_of_other_formulas": [{"formula": "Tl2PuBr5", "space_group": "Pnma", "share_of_atoms": 0.533, "formation_energy_eV_per_atom": -1.531, "structure_is_from": "Alexandria"}, {"formula": "TlBr", "space_group": "Cmcm", "share_of_atoms": 0.4, "formation_energy_eV_per_atom": -0.975, "structure_is_from": "the Materials Project"}, {"formula": "Tl", "share_of_atoms": 0.067}], "energy_above_that_mixture_meV_per_atom": 71}, "notes_on_the_results": {"notes": ["Through its 7 Br, Tl shares faces with 3 Tl and 1 Pu, edges with 7 Tl, and corners with 6 Tl and 2 Pu. Through its 6 Br, Pu shares faces with 6 Tl, and corners with 12 Tl.", "The magnetic order is undecided, since the lowest states are too close to rank with confidence.", "The gap depends on the order: in r²SCAN+U and on the same k-points, another state, with opposed spins and no net moment, has a gap that is 0.05 eV wider.", "Occupations of the f shells' natural orbitals, out of 1 for each spin, with U = 1 eV on Pu: Pu, majority 0.99 × 3, 0.96 × 2, 0.95, 0.03 and minority 0.02 × 3, 0.01 × 3, 0.00. These 5f orbitals are found without spin–orbit coupling, which would mix them, so the real states are combinations of them.", "The electrons with a U may settle in several states, and this is the lowest that a search found in this cell.", "The band gap is indirect, from A to M. Both edges of the gap belong to the majority spin. The least direct gap within one spin lies at M.", "With spin–orbit coupling it has no gap, as the valence and conduction bands, of both spins together, overlap by at least 0.06 eV."]}, "run_times": {"relaxation_and_ground_state": ["The learned potential PET-OMat, first guess at the structure, which DFT may not use (15 atoms): 7 s on 4 vCPUs (AMD EPYC).", "r²SCAN+U single point, 6 runs (15 atoms, spin-polarised): from 10 s (12 k-points, light settings) to 36 s (24 k-points) on 4 vCPUs (AMD EPYC), summing to 2.2 min.", "r²SCAN+U single point, 4 runs (spin-polarised): from 20 s (15 atoms, 96 k-points) to 36 s (30 atoms, 18 k-points, light settings) on 16 vCPUs, summing to 1.7 min.", "r²SCAN+U search for the lowest filling of the orbitals, 2 runs (15 atoms, 12 k-points, spin-polarised, light settings): 12 to 13 s each on 4 vCPUs (AMD EPYC).", "r²SCAN+U relaxation, 3 runs (spin-polarised): from 79 s (15 atoms, 96 k-points, 2 steps) to 5.6 min (15 atoms, 45 k-points, 7 steps) on 16 vCPUs, summing to 9.7 min.", "r²SCAN+U single point with band energies, 3 runs (15 atoms, spin-polarised): from 24 s (96 k-points, bands at 21 k-points) to 44 s (96 k-points, bands at 56 k-points) on 16 vCPUs, summing to 97 s.", "r²SCAN+U+SOC single point with band energies (15 atoms, 36 k-points, bands at 13 k-points): 3.6 min on 16 vCPUs (Intel Xeon).", "Together these used 4.6 vCPU-hours."]}}